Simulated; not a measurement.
{"property": "local vibrational modes of a defect", "host": "bulk 2H-WS₂", "formula": "WS2", "defect": "Ta on a site of W paired with an interstitial H", "symbol": "Ta_W–H_i", "charge": "0", "space_group_of_the_host": "P6_3/mmc", "series": ["Local modes of an interstitial H paired with another defect, in bulk 2H-WS₂", "Local modes of Ta_W–H_i in bulk 2H-WS₂, by charge", "Local modes of Ta_W–H_i(0) across hosts"], "method": "Every value is calculated by DFT, and not measured, in the plane-wave PAW program VASP 6.6.1, and is in the meta-GGA r²SCAN unless it's under another method's name. The cell has 72 sites, on the measured lattice (Schutte et al., Journal of Solid State Chemistry, 1987, doi:10.1016/0022-4596(87)90057-0), with one mean-value k-point, a cutoff of 500 eV and the PAW files H_GW, S_GW, Ta_sv_GW and W_sv_GW. Each run began with a rough one in PBEsol. The form and spin that it starts from were the lowest at this charge in HSE06, in a search of many sites, shapes and spins in our DFT code, on an earlier build, in which this charge is stable for some Fermi levels. That leaves out states whose carrier spreads into the host's bands. Such a search misses a lower form in about 4% of cases. r²SCAN relaxed that start, and moved the light atom (H#1) by ±0.02 Å along three axes. The other force constants began as the perfect supercell's in r²SCAN, with guessed springs for new bonds. Those that a local mode needs were then calculated, by further moves along it, until at least 95% of it lay along calculated moves. That analysis is by our own code. To compare methods, the screened hybrid HSE06 and the GGAs PBEsol and RPBE were each set to relax the defect in that cell, and to move it there along the highest of those modes, up to three (only the highest of a degenerate set), allowing for a small change in their shape. All keep that one lattice. Each method's own would change its values. There is no dispersion term, spin–orbit coupling, temperature or zero-point expansion of the lattice.", "lab_check": "For modes of H, r²SCAN passed a check against 43 measured lines, mostly stretches, in Si, Ge, III–V and II–VI compounds and oxides. Taking the anharmonic fundamental where one is given, it was 3.3% off on average and 12% at worst, and its changes between defects in one host were 15% off, with the right sign in all 61 that were over 3%. Ten of those stretches have only a harmonic value, which was 5% too high on average. With the same anharmonic shifts, HSE06 was about 4% off (mostly too high), PBEsol 6% (mostly too low) and RPBE 3%. Over both H and heavier atoms, 45 isotope shifts were 4.6% off. Most of the measured lines were read in abstracts, reviews and tables, and no mode in a gap of the host's bands was among them.", "known_error": "In 95 defects in oxides, nitrides and other crystals with wide gaps, a cell of about twice this size changed local modes by 0.5% on average and 2.6% at most, but for one that relaxed otherwise. A 2×2×2 k-mesh changed those of about 120 defects by 0.2% on average and 3% at most. Harder PAW files at 950 eV changed 115 defects' modes by 0.5% on average and 7% at most. Moving every atom changed three defects' by at most 0.2%. A mode near a band's edge can count as local in one cell and not in another, and one can be missed if it's weakly localised, above all in a gap, or if it lies mostly on a displaced neighbour. Under 1,000 cm⁻¹ HSE06's values, which come from its forces, are now and then rough. ", "definitions": "A local mode here lies outside the perfect crystal's phonon bands (over 1% above their top, or in a gap and 2.5% clear of them), and has at least 30% of its kinetic energy on the light atoms and their neighbours. The defect's other atoms may have modes of their own, which are given apart, and only where they were calculated and lie over 2% above the bands. The point group is that of the atoms within about 3 Å of the defect, to 0.05 Å. Modes that it makes degenerate are given as one, at their mean, since the cell's shape and its k-points can split them, and can lower the point group too. Wavenumbers are harmonic unless they're called anharmonic, and are for each element's commonest isotope. Whether a mode shows in infrared absorption or Raman scattering isn't calculated. A light atom's force constants and own wavenumbers are with every other atom held, along its three principal axes, and aren't lines of a spectrum. Its quartiles are those of the wavenumbers among which its kinetic energy along that axis is shared once all atoms move. Inside the host's bands these are rough, since they rest mostly on the perfect crystal's force constants, and are no sharp lines. A small v is a vacancy.", "structure_in_r²SCAN": {"shape": "One H lies between the sites, with 2 W at 1.83 Å and 1 Ta at 1.90 Å. One Ta lies on a 6-fold site of W, with 1 H at 1.90 Å and 6 S at 2.42 to 2.47 Å. Those two atoms are 1.90 Å apart.", "point_group": "C2v", "atoms_Å": {"H#1": "0.000 0.000 0.000", "W#2": "-1.605 0.883 0.001", "W#3": "1.605 0.883 0.001", "Ta#4": "-0.001 -1.905 0.001"}, "largest_force_left_eV/Å": 0.007}, "electrons_in_r²SCAN": {"net_spin_μB": 0, "least_gap_within_one_spin_at_the_k_point_eV": 1.51, "energies_of_other_net_spins_above_it_unrelaxed_eV": {"2 μB": 1.48}}, "top_of_the_host's_phonon_bands_in_r²SCAN": "449 cm⁻¹, from the force constants of a perfect cell of 120 sites. Those lack the long-range field of the longest longitudinal optical waves, which may lie higher, or in a gap. Without that field a gap among the optical bands can also close, and a mode in it then isn't listed.", "local_modes": [{"r²SCAN_wavenumber_cm⁻¹": 1628, "degeneracy": 1, "lies": "263% above the host's phonon bands", "shares_of_its_kinetic_energy": {"H#1": 1.0}, "moves_for_a_longest_of_1": {"H#1": "-0.03 1.00 0.00"}, "changes_of_bonds_with_those_moves": {"H#1–W#2": -0.51, "H#1–W#3": -0.45, "H#1–Ta#4": 1.0}, "direction_of_H#1's_move": "90° from the c axis", "isotopes_in_r²SCAN": [{"change": "D in place of H at H#1", "wavenumber_cm⁻¹": 1154, "shift_cm⁻¹": -474.3, "ratio_of_H's_to_D's": 1.411}], "by_method_cm⁻¹": {"r²SCAN": 1628, "HSE06": 1641, "PBEsol": 1617, "RPBE": 1618}, "methods'_range_as_%_of_their_mean": 1.5}, {"r²SCAN_wavenumber_cm⁻¹": 1600, "degeneracy": 1, "lies": "256% above the host's phonon bands", "shares_of_its_kinetic_energy": {"H#1": 1.0}, "moves_for_a_longest_of_1": {"H#1": "-1.00 -0.03 0.00"}, "changes_of_bonds_with_those_moves": {"H#1–W#2": -0.86, "H#1–W#3": 0.89}, "direction_of_H#1's_move": "90° from the c axis", "isotopes_in_r²SCAN": [{"change": "D in place of H at H#1", "wavenumber_cm⁻¹": 1134, "shift_cm⁻¹": -465.7, "ratio_of_H's_to_D's": 1.411}], "by_method_cm⁻¹": {"r²SCAN": 1600, "HSE06": 1614, "PBEsol": 1592, "RPBE": 1591}, "methods'_range_as_%_of_their_mean": 1.4}, {"r²SCAN_wavenumber_cm⁻¹": 775, "degeneracy": 1, "lies": "72% above the host's phonon bands", "shares_of_its_kinetic_energy": {"H#1": 0.96}, "moves_for_a_longest_of_1": {"H#1": "0.00 0.00 -1.00"}, "direction_of_H#1's_move": "0° from the c axis", "isotopes_in_r²SCAN": [{"change": "D in place of H at H#1", "wavenumber_cm⁻¹": 561, "shift_cm⁻¹": -213.7, "ratio_of_H's_to_D's": 1.381}], "by_method_cm⁻¹": {"r²SCAN": 775, "HSE06": 753, "PBEsol": 659, "RPBE": 689}, "methods'_range_as_%_of_their_mean": 16.1}, {"r²SCAN_wavenumber_cm⁻¹": 204, "degeneracy": 1, "lies": "in the gap between the host's phonon bands, from 190 to 299 cm⁻¹", "motion": "It's mostly a motion of other atoms, with under a tenth of its kinetic energy on H#1.", "shares_of_its_kinetic_energy": {"W#2": 0.24, "W#3": 0.23, "Ta#4": 0.22}, "moves_for_a_longest_of_1": {"H#1": "-0.01 0.21 0.00", "W#2": "-0.89 0.45 0.00", "W#3": "0.89 0.43 0.00", "Ta#4": "0.01 -0.97 0.00"}, "changes_of_bonds_with_those_moves": {"H#1–W#2": 0.89, "H#1–W#3": 0.9, "H#1–Ta#4": 1.18}}], "light_atoms_in_r²SCAN": [{"atom": "H#1", "neighbours_Å": {"W#2": 1.832, "W#3": 1.832, "Ta#4": 1.905}, "principal_axes": [{"axis": "0.03 -1.00 0.00", "force_constant_eV/Å²": 9.79, "own_wavenumber_cm⁻¹": 1625, "quartiles_cm⁻¹": [1630, 1630, 1630]}, {"axis": "-1.00 -0.03 0.00", "force_constant_eV/Å²": 9.45, "own_wavenumber_cm⁻¹": 1596, "quartiles_cm⁻¹": [1600, 1600, 1600]}, {"axis": "0.00 0.00 1.00", "force_constant_eV/Å²": 2.16, "own_wavenumber_cm⁻¹": 763, "quartiles_cm⁻¹": [770, 770, 770]}], "harmonic_zero_point_energy_saved_by_D_meV": 72}], "bonds_by_method_Å": {"mean from H#1 to W#2 and W#3": {"r²SCAN": 1.832, "HSE06": 1.833, "PBEsol": 1.837, "RPBE": 1.837}}, "host_crystal": {"primitive_cell_Å": ["3.1530 0.0000 0.0000", "-1.5765 2.7306 0.0000", "0.0000 0.0000 12.3230"], "supercell_matrices": {"72 sites": [[-2, 2, 0], [-4, -2, 0], [1, 0, 1]]}}, "run_times": ["r²SCAN relaxation, force constants and local modes, in VASP, in the small cell (73 atoms): 2,161 s on 16 vCPUs (Intel Xeon).", "HSE06 relaxation and displacements, in VASP, in the small cell (73 atoms): 2,588 s on 32 vCPUs (Intel Xeon).", "PBEsol relaxation and displacements, in VASP, in the small cell (73 atoms): 353 s on 16 vCPUs (AMD EPYC).", "RPBE relaxation and displacements, in VASP, in the small cell (73 atoms): 355 s on 16 vCPUs (AMD EPYC).", "r²SCAN single point at another spin, in VASP, in the small cell (73 atoms): 198 s on 16 vCPUs (AMD EPYC)."]}